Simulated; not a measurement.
{"formula": "Ba3PdIn", "space_group": "C2/m", "property": "magnetic moments under pressure", "method": {"name": "r²SCAN, from cells of slightly less and more volume with the shape and atoms relaxed, at 0 K", "program": "dft", "known_error": "In our tests of r²SCAN on three strongly magnetic metals, the net moment's fall with pressure was within 12% of the measured one in two of them, but three times too small in YFe₂, and in 29 crystals whose d ln m/d ln V was 1 or more, another meta-GGA found no magnetic order in half, and typically differed by a factor of two in the rest."}, "notes": ["The remaining notes are on the crystal's structure and ground state.", "r²SCAN can give a metal moments that are too large, or that the real one lacks, and can choose the wrong order."], "caution": "The crystal's structure or ground state is in some doubt; see the notes after the results.", "values": {"log_moment_slope_with_log_volume": 0.7, "hydrostatic_bulk_modulus_GPa": 18.8}, "structure": {"cell": {"a": 17.763, "b": 4.712, "c": 11.725, "beta": 122.96}, "sites": [["Ba", "4i", 0.0957, 0, 0.4532], ["Ba", "4i", 0.3343, 0, 0.1849], ["Ba", "4i", 0.3637, 0, 0.7918], ["Pd", "4i", 0.2665, 0, 0.4367], ["In", "4i", 0.0614, 0, 0.9257]], "relaxed_in": "r²SCAN", "starting_structure": "a calculated one from the Alexandria database"}, "ground_state": {"method": "r²SCAN", "program": "dft", "energy_above_hull_meV_per_atom": 78, "magnetic_order": "ferromagnetic", "kind_of_order_is_decided_in_this_method": false}, "notes_on_the_results": {"notes": ["With 2% less and more volume (steps of 0.02 in ln V), and the shape and atoms relaxed, in the same magnetic order, the pressure changes by +0.39 and −0.36 GPa, which is a bulk modulus of 18.8 GPa. Each 1% of volume changes a by 0.39%, b by 0.31% and c by 0.38%, and the angles too.", "The integral of the spin density's size, which is 0.15 μB per atom, changes by −1.29% when squeezed and by +1.51% when stretched, so d ln m/d ln V is 0.70. The net moment changes by +0.013 and −0.014 μB per formula unit.", "The remaining notes are on the crystal's structure and ground state.", "The magnetic order is undecided, since no order with opposed spins was tried."]}, "run_times": {"this_property": ["r²SCAN relaxation in a fixed cell, 9 runs (10 atoms, 240 k-points, spin-polarised): from 71 s (1 step) to 3.0 min (4 steps) on 16 vCPUs, summing to 19 min."]}}